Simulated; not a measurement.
{"formula": "Y2CrTiO6", "space_group": "P2_1/c", "property": "band gap", "method": {"name": "HSE06, without phonons or spin–orbit coupling", "program": "dft", "known_error": "In our tests on 44 magnetic insulators of 3d metals, HSE06 missed the measured gap, mostly an edge of absorption, by 0.7 eV on average, and was usually too wide."}, "notes": ["HSE06 can hold up moments and open a false gap in a compound that is really a metal, as many with one d electron or a mixed valence are.", "Coordinates of k are in the reciprocal axes of the conventional cell.", "The remaining notes are on the crystal's structure and ground state.", "r²SCAN+U can choose the wrong magnetic order, or give one to a crystal that really has none."], "caution": "The crystal's structure or ground state is in some doubt; see the notes after the results.", "values": {"band_gap_eV": 2.15, "gap_type": "indirect", "valence_top_at": "zone-boundary point k = (0, 0.5, 0.5)", "conduction_bottom_at": "Γ", "least_direct_gap_eV": 2.4, "least_direct_gap_at": "zone-boundary point k = (0.5, 0.5, −0.5)", "sizes_of_the_largest_moments_within_atomic_spheres_μB": {"Cr": 2.42, "Ti": 0.65}}, "structure": {"cell": {"a": 5.281, "b": 5.66, "c": 9.269, "beta": 125.48}, "sites": [["Y", "4e", 0.2284, 0.0712, 0.7504], ["Cr", "2a", 0, 0, 0], ["Ti", "2d", 0.5, 0, 0.5], ["O", "4e", 0.1292, 0.1996, 0.4439], ["O", "4e", 0.248, 0.6893, 0.4433], ["O", "4e", 0.365, 0.0411, 0.2502]], "relaxed_in": "r²SCAN+U (U = 1 eV on Cr and 1.4 eV on Ti)", "starting_structure": "a calculated one from the Open Quantum Materials Database"}, "ground_state": {"method": "r²SCAN+U", "program": "dft", "energy_above_hull_meV_per_atom": 24, "band_gap_eV": 1.23, "magnetic_order": "antiferromagnetic"}, "notes_on_the_results": {"notes": ["The remaining notes are on the crystal's structure and ground state.", "The lowest calculated mixture of competing phases rests on the fitted energy of Cr, with which that metal's compounds are usually off by 0.1 eV for each of its atoms, and seldom by over 0.3. Alloys and other metal-rich compounds of Cr are left out in r²SCAN+U, and one of them might lower the mixture."]}, "run_times": {"this_property": ["HSE06 single point with band energies (20 atoms, 36 k-points, bands at 7 k-points, spin-polarised): 68 s on 16 vCPUs (AMD EPYC)."]}}